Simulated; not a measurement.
{"formula": "Cs2RbCa2Cl7", "space_group": "I4/mmm", "property": "Bader charges", "method": {"name": "r²SCAN+rVV10, with Bader's analysis of the density", "program": "our DFT code", "known_error": "In our tests on over 100 crystals, our DFT code's and VASP's mean charges of an element differed by 0.01 e in the median, and by about 0.3 e at most, in perchlorates, where our DFT code's match a calculation with all the electrons."}, "notes": ["A Bader charge is not an oxidation state: in a salt it's usually smaller, and in an alloy it also counts how the atoms share the space.", "Our own script averages the atoms' charges, and gives any maximum of the density on a bond between two like atoms of a non-metal or metalloid to those atoms.", "The remaining notes are on the crystal's structure and ground state.", "The gap of a halide in r²SCAN+rVV10 is typically 25 to 35% too narrow, by our tests."], "values": {"mean_charges_e": {"Cs": 0.87, "Rb": 0.9, "Ca": 1.58, "Cl": -0.83}, "mean_basin_volumes_Å3": {"Cs": 39.5, "Rb": 30.8, "Ca": 12.5, "Cl": 35.3}}, "structure": {"cell": {"a": 5.331, "c": 27.637}, "sites": [["Cs", "4e", 0, 0, 0.1821], ["Rb", "2a", 0, 0, 0], ["Ca", "4e", 0, 0, 0.4027], ["Cl", "2b", 0, 0, 0.5], ["Cl", "4e", 0, 0, 0.3054], ["Cl", "8g", 0, 0.5, 0.0928]], "relaxed_in": "r²SCAN+rVV10", "starting_structure": "a calculated one from the Alexandria database"}, "ground_state": {"method": "r²SCAN+rVV10", "program": "our DFT code", "energy_above_hull_meV_per_atom": 19, "magnetic_order": "none"}, "notes_on_the_results": {"notes": ["The basins leave out 3% of the cell, where the density is under 0.001 electrons per bohr³."]}, "run_times": {"this_property": ["Our DFT code, r²SCAN+rVV10 single point with Bader charges (12 atoms, 100 k-points): 38 s on 4 vCPUs (Intel Xeon)."]}}